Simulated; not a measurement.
{"formula": "Ca3Ce2ThP6", "space_group": "C2/m", "property": "band gap", "method": {"name": "HSE06, without phonons or spin–orbit coupling, but for the values that name the coupling", "program": "dft", "known_error": "In our three tests on gaps that end in an empty f level, HSE06 without spin–orbit coupling lay 0 to 1.1 eV above the measured optical gap."}, "notes": ["The change that spin–orbit coupling makes to the gap is from HSE06 made self-consistent with it.", "Coordinates of k are in the reciprocal axes of the conventional cell.", "The remaining notes are on the crystal's structure and ground state.", "r²SCAN leaves the 4f electron of trivalent Ce at the Fermi level, which can make an insulator a metal. A partly filled 4f shell has several states in r²SCAN, and a calculation can end in one that is up to 0.1 eV per atom above the lowest."], "caution": "The crystal's structure or ground state is in some doubt; see the notes after the results.", "values": {"band_gap_eV": 1.05, "gap_type": "indirect", "valence_top_at": "Γ", "conduction_bottom_at": "zone-boundary point k = (0.5, 0.5, −0.5)", "least_direct_gap_eV": 1.34, "least_direct_gap_at": "zone-boundary point k = (0.5, 0.5, −0.5)", "band_gap_with_spin_orbit_eV": 1.04, "least_direct_gap_with_spin_orbit_eV": 1.29}, "structure": {"cell": {"a": 7.185, "b": 12.444, "c": 7.074, "beta": 109.79}, "sites": [["Ca", "2a", 0, 0, 0], ["Ca", "4g", 0, 0.3335, 0], ["Ce", "4h", 0, 0.1667, 0.5], ["Th", "2d", 0, 0.5, 0.5], ["P", "4i", 0.241, 0, 0.7358], ["P", "8j", 0.2472, 0.3312, 0.735]], "relaxed_in": "r²SCAN+rVV10", "starting_structure": "a calculated one from the Alexandria database"}, "ground_state": {"method": "r²SCAN+rVV10", "program": "dft", "energy_above_hull_meV_per_atom": 1, "band_gap_eV": 0.83, "band_gap_with_spin_orbit_eV": 0.78, "magnetic_order": "none"}, "notes_on_the_results": {"notes": ["The remaining notes are on the crystal's structure and ground state.", "Its Ce comes out tetravalent, with no moment, which is doubtful in a compound without N, O, F or Cl: in our tests Ce was trivalent in all 30 such compounds that had a gap and a measured structure, though most of their formulas ask for that. So the real crystal, if it exists, may have moments on Ce, and then a narrower gap or none, whatever the method's usual error."]}, "run_times": {"this_property": ["HSE06 single point with band energies, 2 runs (12 atoms, bands at 2 k-points): 44 s (18 k-points) and 2.6 min (4×4×4 k-mesh) on 16 vCPUs (AMD EPYC).", "HSE06+SOC single point with band energies (12 atoms, 18 k-points, bands at 2 k-points): 6.8 min on 16 vCPUs (AMD EPYC).", "Together these used 2.7 vCPU-hours."]}}